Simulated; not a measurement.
{"formula": "Mg4Zr5", "space_group": "I4/mmm", "property": "orbital make-up of the electronic states", "method": {"name": "r²SCAN, with Löwdin's projections of the states", "program": "our DFT code", "known_error": "In our tests on 61 crystals, our DFT code and VASP agreed within 0.05 eV on a centre and 1 point on a share nine times in ten, but another choice of orbitals often changes a share by 10 to 60% of itself, and typically moves a centre by 0.1 eV, or by 0.3 for an early metal's d and 0.7 for a metal's p."}, "notes": ["Our DFT code projects the states on free atoms' orbitals, made orthogonal by Löwdin's method, and our own script averages over energy, so counts and shares are approximate.", "A shell's centre is the mean energy of the middle 80% of its filled states, over all its element's atoms, and its marks are the means around their 10% and 90% points. Its count includes its share of the bonds, so a formally empty shell has one too.", "Energies are from the Fermi level, and states are counted down to −17 eV. A shell may have gaps between its marks, so its centre is a mean and needn't be a level. Weight in a distant band can pull a mark far out, and the centre too.", "Densities of states are of both spins, and are converged to about 5%, except beside narrow peaks and in dips. Those at the Fermi level are averaged over about 0.1 eV, so beside a steep edge they take in its tail.", "The rest of the states lies in shells that aren't named, such as most elements' outer s, or in no orbital, as between the atoms. Most metals' empty p shells aren't projected on, so their neighbours' counts and shares take in part of that weight."], "caution": "The crystal's structure or ground state is in some doubt; see the notes after the results.", "structure": {"cell": {"a": 9.495, "c": 4.508}, "sites": [["Mg", "8i", 0.3359, 0, 0], ["Zr", "2a", 0, 0, 0], ["Zr", "8h", 0.3374, 0.3374, 0]], "relaxed_in": "r²SCAN", "starting_structure": "a calculated one from the Alexandria database"}, "values": {"filled_shells": {"Zr 4d": {"electrons_per_atom": 3.4, "centre_eV": -1.17, "lower_mark_eV": -2.7, "upper_mark_eV": -0.3}}, "states_at_the_fermi_level_per_eV_per_atom": 0.76, "mean_states_per_eV_per_atom_in_ranges_from_the_fermi_level": {"−1.5 to 0 eV": 1.06, "−0.3 to 0 eV": 0.85, "0 to 0.3 eV": 0.66, "0 to 1.5 eV": 0.78}, "shares_at_the_fermi_level_percent": {"Zr 4d": 81, "the rest": 19}, "states_at_the_fermi_level_per_eV_per_atom_of_its_element": {"Zr 4d": 1.11}}, "ground_state": {"method": "r²SCAN", "program": "our DFT code", "energy_above_hull_meV_per_atom": 67, "magnetic_order": "antiferromagnetic"}, "notes_on_the_results": {"notes": ["Within 1.5 eV of the Fermi level the density of states, per eV and atom and averaged over about 0.1 eV, is highest (1.40) at −0.50 eV. It stays above half of that from −1.58 to +0.08 eV, which reaches beyond those 1.5 eV. Within 1.5 eV of the Fermi level it is lowest (0.63) at +0.20 eV.", "The remaining notes are on the crystal's structure and ground state.", "DFT often gives a metal weak moments that the real one lacks, so this one's may not be real."]}, "run_times": {"this_property": ["Our DFT code, r²SCAN single point with density of states (18 atoms, 128 k-points, 735-point k-mesh for the density of states, spin-polarised): 52 s on 16 vCPUs (AMD EPYC)."]}}